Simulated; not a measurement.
{"material": "amorphous SiO₂/largely crystalline HfO₂ with an oxide layer of 75% Zr and 25% Nb", "family": "dipole layers between amorphous silica and largely crystalline hafnia", "design": {"dopant": "Nb", "codopant": "Zr", "share": 75}, "added_cations_1e14_per_cm2": {"Nb": 1.81, "Zr": 5.44}, "method": "Learned potentials made this structure. NEP89 quenched the two films, and PET-MAD relaxed them, and then, with every mass set to 25 u, melted the middle of the stack at 5000 K, held it at 3200 K for 4.5 ps, cooled it to 1400 K in 9 ps and then to 100 K, and relaxed it. r²SCAN at 500 eV (PAW, Γ point, dipole correction) then relaxed it for up to 12 steps, towards 0.12 eV/Å. Atoms tagged 0 stayed where the potentials put them, and those tagged 2 moved as one body. The undoped stacks' and crystalline oxides' values were calculated beforehand in the DFT code, with the same PAW files. A threshold shift is the vacuum step of a blank, which is the same stack with a layer of HfO₂, less this stack's.", "check_against_measurements": "This method missed its check: for six elements, differences between mean shifts were 0.32 V off, where 0.25 was allowed and predicting no change gives 0.44. That supports a large change's direction, and not its size. The other quantities are unchecked. No measured shift was compared for Nb. No measured shift was compared for Zr.", "limits": "There is no silicon channel, gate metal or fixed charge, and the layer was put at the interface by hand. The potentials have no explicit long-range electrostatics. PET-MAD's energies favour large dipoles more than r²SCAN's do, so it probably exaggerates differences between layers. The slab's free faces can set its gap. The melt's height is fixed by an assumed volume for each oxide, which the added thickness mostly repeats.", "note": "This is one small glass. Its step scatters from glass to glass by 0.6 to 1.2 V, depending on the layer, so only the mean of many is a prediction. A state's shares are as the DFT code divides it among the atoms, and another division would give other shares.", "zero_of_the_shifts": "The blank only adds HfO₂ to HfO₂, which should shift nothing, yet its vacuum step lies 0.26 ± 0.05 V from that of the stack with no layer, for an unknown cause. So the zero of these shifts is unsure by about that much, and those from the blank were mostly more negative than the measured ones. This layer's mean shift is negative from the blank and positive from the stack with no layer, so the calculation doesn't show which way it moves a threshold.", "threshold_shift_of_all_cells_V": {"mean": -0.087, "standard_error": 0.065, "cells": 128, "mean_from_the_stack_with_no_layer": 0.178}, "r2SCAN": {"vacuum_step_hafnia_less_silica_eV": -2.211, "slab_gap_eV": 3.746, "highest_filled_state_shares": {"O": 0.96, "Si": 0.01, "Hf": 0.01, "Zr": 0.01, "Nb": 0.01}, "lowest_empty_state_shares": {"O": 0.34, "Si": 0.01, "Hf": 0.02, "Zr": 0.08, "Nb": 0.55}, "threshold_shift_V": 0.287, "largest_force_left_eV_per_angstrom": 0.056, "dopants": {"Nb": {"effective_coordination_number": 4.76, "oxygen_bond_angstrom": 1.922, "share_of_its_oxygens_on_Si": 0.09, "share_of_its_oxygens_on_Hf": 0.64}, "Zr": {"effective_coordination_number": 4.77, "oxygen_bond_angstrom": 2.028, "share_of_its_oxygens_on_Si": 0.39, "share_of_its_oxygens_on_Hf": 0.5}}, "Si_O_Si_bridges": 42, "oxygens_on_one_Si": 12, "O_O_bonds": 0}, "structure_from_the_learned_potentials": {"cell_angstrom": [10.5, 10.5, 29.0], "elements": "O O O O O Si O Si O O O O Si O Si O Si O Si O O O O Si O Si Si Si O Si O O O Si O Si Si O Si Si O O Si O O Si O Si O O O O O O O Si Si O O O O Si O O O O O O Si O O Si O O O O Hf O Hf Hf Hf Hf O O O O O O O Hf O O O O O O Hf O Hf Hf O O O O O O Hf O O O O Hf O Hf O O O Hf O Hf O O O O Hf O O O O O Hf Hf Hf O O Hf Hf O O Hf O Hf Hf Hf Zr Nb O O Zr Nb O O O O O Zr O O O Zr O Zr O Zr O O O O O", "tags": "1110100010101001100111111110100100011111110100100011001110100000010000101121112222212122212111212212111121221121212122222211221222121111121121121111111111111111111111111", "positions_angstrom": [[5.75, 2.602, 12.303], [2.318, 7.843, 9.841], [4.168, 6.084, 11.619], [7.817, 4.798, 7.84], [9.782, 2.032, 13.872], [1.522, 1.25, 6.089], [5.402, 3.393, 7.583], [4.64, 0.647, 6.22], [7.432, 1.412, 10.564], [2.52, 8.545, 5.269], [4.102, 4.445, 9.653], [1.077, 5.396, 6.57], [4.799, 10.415, 9.211], [9.558, 6.74, 7.801], [8.636, 4.002, 6.684], [9.443, 0.915, 8.988], [4.886, 7.422, 12.158], [3.071, 0.876, 5.975], [10.462, 2.067, 8.443], [6.352, 7.698, 11.52], [0.479, 0.344, 18.342], [7.519, 6.873, 9.391], [6.44, 0.089, 12.651], [0.304, 4.307, 10.581], [9.513, 0.377, 11.621], [2.398, 8.445, 11.375], [6.148, 1.248, 11.538], [1.106, 8.886, 5.987], [0.805, 5.439, 18.115], [4.436, 5.568, 5.588], [0.708, 10.421, 5.526], [0.478, 2.927, 9.728], [4.964, 9.688, 5.587], [10.241, 6.297, 6.382], [1.336, 2.779, 5.484], [6.939, 8.234, 10.074], [3.343, 4.812, 11.044], [8.141, 9.321, 10.13], [4.436, 2.934, 13.228], [8.642, 0.365, 10.289], [1.765, 5.032, 10.677], [9.605, 5.17, 9.888], [2.011, 4.146, 6.116], [1.668, 9.859, 11.465], [1.316, 8.785, 7.613], [4.153, 4.334, 8.068], [3.948, 1.536, 13.908], [5.995, 3.208, 6.059], [0.04, 7.7, 5.604], [4.352, 5.691, 7.209], [1.823, 7.527, 12.612], [5.738, 9.068, 9.328], [7.597, 3.036, 5.953], [9.241, 5.176, 5.714], [3.2, 10.134, 9.173], [0.402, 3.167, 13.353], [8.715, 1.821, 15.075], [9.753, 3.099, 7.425], [3.976, 8.674, 11.712], [5.626, 4.54, 5.194], [3.855, 8.33, 7.508], [4.02, 8.399, 5.878], [4.667, 7.1, 5.142], [5.421, 1.825, 5.455], [1.115, 1.322, 7.634], [4.97, 0.845, 10.507], [2.792, 3.655, 7.469], [5.012, 0.698, 7.805], [2.661, 8.774, 8.53], [3.067, 4.83, 5.074], [3.438, 3.673, 12.174], [8.626, 5.834, 8.77], [2.328, 8.334, 19.968], [5.691, 0.408, 20.219], [2.242, 2.095, 23.924], [10.322, 6.731, 14.904], [4.021, 9.542, 19.699], [5.776, 3.118, 20.074], [7.492, 8.492, 23.498], [2.24, 5.906, 22.402], [0.491, 8.494, 23.5], [0.492, 3.242, 23.5], [7.492, 7.019, 22.11], [9.287, 0.415, 20.275], [0.491, 9.744, 21.915], [9.096, 3.158, 19.685], [0.492, 1.771, 22.11], [5.742, 7.347, 23.924], [0.492, 4.494, 21.917], [5.576, 6.801, 18.518], [9.239, 9.786, 23.871], [5.405, 1.841, 16.362], [2.191, 3.074, 20.127], [9.057, 8.442, 19.641], [9.24, 2.095, 23.923], [7.834, 8.036, 14.08], [3.992, 8.492, 23.501], [7.49, 1.77, 22.109], [3.827, 0.682, 15.678], [5.741, 5.906, 22.402], [0.581, 7.994, 18.206], [2.301, 0.331, 20.19], [5.628, 5.64, 20.286], [2.662, 6.918, 16.002], [2.241, 7.346, 23.926], [5.926, 8.462, 19.623], [5.74, 0.657, 22.399], [9.241, 7.345, 23.925], [5.594, 6.722, 16.482], [2.184, 5.662, 20.245], [3.989, 4.492, 21.918], [0.509, 9.417, 19.754], [7.491, 9.743, 21.914], [3.953, 4.201, 19.865], [3.989, 9.742, 21.916], [2.298, 1.568, 16.481], [2.239, 9.787, 23.874], [2.24, 0.657, 22.4], [0.492, 7.02, 22.111], [9.241, 0.658, 22.398], [5.741, 2.096, 23.924], [5.74, 4.538, 23.876], [3.936, 5.575, 18.364], [7.441, 6.063, 18.627], [7.491, 3.242, 23.5], [3.991, 1.77, 22.111], [9.187, 5.291, 16.827], [3.991, 7.019, 22.114], [7.489, 4.493, 21.917], [2.238, 4.537, 23.877], [7.385, 4.361, 19.734], [9.242, 5.906, 22.401], [7.509, 9.745, 19.841], [4.792, 3.949, 14.446], [0.75, 4.042, 14.658], [2.327, 6.919, 18.477], [2.288, 1.633, 18.501], [9.241, 4.536, 23.873], [4.006, 0.331, 18.143], [9.386, 1.579, 18.478], [5.742, 9.788, 23.873], [0.563, 4.26, 19.851], [9.394, 6.774, 18.376], [3.991, 3.242, 23.501], [0.185, 4.122, 16.539], [4.328, 7.809, 15.607], [2.973, 9.288, 15.179], [3.91, 2.877, 18.345], [6.938, 9.74, 14.33], [8.486, 6.774, 15.321], [6.822, 3.528, 17.824], [1.481, 2.113, 12.841], [9.391, 2.372, 16.472], [8.331, 0.277, 15.221], [8.383, 7.788, 16.883], [6.261, 3.807, 15.761], [7.43, 2.68, 14.719], [0.605, 2.925, 18.191], [7.563, 0.646, 18.323], [5.676, 1.798, 18.418], [10.325, 4.043, 12.122], [1.372, 7.954, 14.498], [9.427, 5.657, 20.186], [0.577, 0.344, 12.732], [7.366, 5.35, 14.974], [3.957, 8.156, 18.019], [5.418, 9.529, 15.648], [0.382, 9.588, 14.244], [4.881, 7.425, 13.817]]}, "structure_after_r2SCAN": {"cell_angstrom": [10.5, 10.5, 29.0], "elements": "O O O O O Si O Si O O O O Si O Si O Si O Si O O O O Si O Si Si Si O Si O O O Si O Si Si O Si Si O O Si O O Si O Si O O O O O O O Si Si O O O O Si O O O O O O Si O O Si O O O O Hf O Hf Hf Hf Hf O O O O O O O Hf O O O O O O Hf O Hf Hf O O O O O O Hf O O O O Hf O Hf O O O Hf O Hf O O O O Hf O O O O O Hf Hf Hf O O Hf Hf O O Hf O Hf Hf Hf Zr Nb O O Zr Nb O O O O O Zr O O O Zr O Zr O Zr O O O O O", "tags": "1110100010101001100111111110100100011111110100100011001110100000010000101121112222212122212111212212111121221121212122222211221222121111121121121111111111111111111111111", "positions_angstrom": [[5.773, 2.803, 12.098], [2.362, 7.811, 9.816], [4.185, 6.254, 11.465], [7.817, 4.798, 7.84], [10.034, 2.144, 13.765], [1.522, 1.25, 6.089], [5.402, 3.393, 7.583], [4.64, 0.647, 6.22], [7.418, 1.47, 10.434], [2.52, 8.545, 5.269], [4.156, 4.454, 9.65], [1.077, 5.396, 6.57], [4.786, 10.432, 9.203], [9.558, 6.74, 7.801], [8.636, 4.002, 6.684], [9.504, 0.908, 9.038], [4.895, 7.565, 12.066], [3.071, 0.876, 5.975], [10.462, 2.067, 8.443], [6.377, 7.822, 11.488], [0.716, 0.588, 18.12], [7.526, 6.889, 9.386], [6.475, 0.289, 12.595], [0.361, 4.364, 10.5], [9.371, 0.399, 11.709], [2.399, 8.486, 11.309], [6.145, 1.385, 11.431], [1.106, 8.886, 5.987], [1.049, 5.691, 17.859], [4.436, 5.568, 5.588], [0.708, 10.421, 5.526], [0.509, 2.962, 9.691], [4.964, 9.688, 5.587], [10.241, 6.297, 6.382], [1.336, 2.779, 5.484], [6.958, 8.276, 10.018], [3.36, 4.951, 10.967], [8.16, 9.354, 10.073], [4.53, 3.142, 13.108], [8.623, 0.395, 10.29], [1.8, 5.13, 10.529], [9.61, 5.189, 9.88], [2.011, 4.146, 6.116], [1.528, 9.822, 11.3], [1.316, 8.785, 7.613], [4.153, 4.334, 8.068], [4.066, 1.742, 13.782], [5.995, 3.208, 6.059], [0.04, 7.7, 5.604], [4.352, 5.691, 7.209], [1.905, 7.578, 12.58], [5.741, 9.098, 9.298], [7.597, 3.036, 5.953], [9.241, 5.176, 5.714], [3.19, 10.136, 9.176], [0.671, 3.227, 13.198], [8.909, 1.995, 14.911], [9.753, 3.099, 7.425], [3.96, 8.824, 11.668], [5.626, 4.54, 5.194], [3.855, 8.33, 7.508], [4.02, 8.399, 5.878], [4.667, 7.1, 5.142], [5.421, 1.825, 5.455], [1.115, 1.322, 7.634], [4.942, 0.893, 10.481], [2.792, 3.655, 7.469], [5.012, 0.698, 7.805], [2.661, 8.774, 8.53], [3.067, 4.83, 5.074], [3.431, 3.911, 12.19], [8.626, 5.834, 8.77], [2.587, 8.59, 19.703], [5.935, 0.651, 19.986], [2.495, 2.339, 23.682], [10.569, 6.766, 14.815], [4.276, 9.78, 19.465], [6.026, 3.35, 19.857], [7.744, 8.736, 23.255], [2.493, 6.15, 22.16], [0.744, 8.737, 23.258], [0.745, 3.486, 23.257], [7.745, 7.263, 21.867], [9.532, 0.66, 20.043], [0.744, 9.988, 21.673], [9.34, 3.4, 19.468], [0.745, 2.015, 21.868], [5.995, 7.591, 23.681], [0.745, 4.738, 21.675], [5.841, 7.026, 18.31], [9.492, 10.03, 23.628], [5.65, 2.02, 16.157], [2.427, 3.324, 19.895], [9.3, 8.694, 19.391], [9.493, 2.339, 23.681], [8.083, 8.189, 13.861], [4.245, 8.736, 23.258], [7.743, 2.014, 21.867], [4.042, 0.854, 15.52], [5.994, 6.15, 22.159], [0.822, 8.242, 17.974], [2.555, 0.579, 19.961], [5.869, 5.87, 20.057], [2.857, 7.107, 15.947], [2.494, 7.59, 23.684], [6.182, 8.712, 19.382], [5.993, 0.901, 22.157], [9.494, 7.589, 23.683], [5.876, 6.906, 16.281], [2.424, 5.908, 20.003], [4.242, 4.736, 21.676], [0.754, 9.658, 19.512], [7.744, 9.987, 21.671], [4.201, 4.435, 19.632], [4.242, 9.986, 21.674], [2.526, 1.766, 16.287], [2.492, 10.031, 23.632], [2.493, 0.901, 22.158], [0.744, 7.264, 21.868], [9.494, 0.901, 22.156], [5.994, 2.34, 23.682], [5.993, 4.782, 23.634], [4.193, 5.813, 18.148], [7.697, 6.322, 18.457], [7.744, 3.486, 23.258], [4.244, 2.014, 21.868], [9.353, 5.456, 16.679], [4.244, 7.262, 21.871], [7.742, 4.737, 21.674], [2.491, 4.781, 23.634], [7.631, 4.586, 19.496], [9.494, 6.15, 22.158], [7.761, 9.99, 19.604], [4.979, 4.146, 14.304], [1.107, 4.095, 14.478], [2.572, 7.15, 18.218], [2.523, 1.878, 18.281], [9.494, 4.779, 23.631], [4.248, 0.554, 17.912], [9.628, 1.828, 18.252], [5.994, 10.032, 23.631], [0.807, 4.516, 19.608], [9.639, 7.016, 18.135], [4.244, 3.485, 23.259], [0.406, 4.38, 16.3], [4.544, 8.004, 15.508], [3.182, 9.458, 15.073], [4.158, 3.106, 18.125], [7.189, 9.902, 14.165], [8.703, 6.919, 15.105], [7.049, 3.764, 17.605], [1.622, 2.111, 12.561], [9.569, 2.623, 16.277], [8.554, 0.448, 15.101], [8.618, 7.991, 16.637], [6.493, 3.977, 15.541], [7.628, 2.82, 14.468], [0.839, 3.176, 17.952], [7.808, 0.894, 18.101], [5.918, 2.023, 18.202], [10.474, 4.128, 12.06], [1.566, 8.096, 14.449], [9.701, 5.911, 19.953], [0.593, 0.407, 12.605], [7.621, 5.486, 14.732], [4.24, 8.388, 17.776], [5.659, 9.679, 15.46], [0.56, 9.706, 14.173], [4.928, 7.518, 13.714]]}, "run_times": ["melt and quench of 2 cells with the learned potential PET-MAD, 64 runs (169 atoms): 2,537 to 5,374 s each on 4 vCPUs (AMD EPYC, Intel Xeon).", "r²SCAN relaxation, 128 runs (169 atoms): 93 to 1,081 s each on 16 vCPUs (AMD EPYC, Intel Xeon).", "HSE06 single point, 4 runs (169 atoms): 486 to 819 s each on 16 vCPUs (AMD EPYC, Intel Xeon)."]}